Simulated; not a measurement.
{"formula": "BI3", "space_group": "P6_3/m", "property": "electric field gradients and quadrupole couplings", "method": {"name": "r²SCAN+rVV10", "program": "dft", "known_error": "In our tests on 74 crystals, 83 quadrupole couplings of various elements lay typically 10% from the measured ones, and within 25% four times in five, though small ones can be far off."}, "notes": ["The gradients are for atoms at rest. Vzz is the tensor's principal value of largest size. A coupling is the size of eQVzz/h, for the isotope's tabulated quadrupole moment Q (Stone, IAEA, INDC(NDS)-0833, 2021).", "Spin–orbit coupling is left out, which can move the gradients at and beside I. In our tests it moved some heavy elements' by next to nothing, and Bi's in Bi₂Se₃ by over half.", "The remaining notes are on the crystal's structure and ground state.", "In a crystal of molecules, the gap in r²SCAN+rVV10 was typically 35 to 45% narrower than by G₀W₀ in our tests.", "With spin–orbit coupling a gap in r²SCAN+rVV10 is usually too narrow, so it needn't be nearer the real one than the gap without."], "structure": {"cell": {"a": 6.982, "c": 7.19}, "sites": [["B", "2c", "1/3", "2/3", 0.25], ["I", "6h", 0.0388, 0.3545, 0.25]], "relaxed_in": "r²SCAN+rVV10", "starting_structure": "a measured one from the Crystallography Open Database"}, "values": {"sites": {"B": {"Vzz_1e21_V_per_m2": 2.13, "asymmetry": 0.0, "isotope": "11B", "quadrupole_coupling_size_MHz": 2.09, "highest_NQR_line_MHz": 1.04}, "I": {"Vzz_1e21_V_per_m2": 69.4, "asymmetry": 0.48, "Vzz_axis": "at right angles to c (towards a neighbouring B)", "isotope": "127I", "quadrupole_coupling_size_MHz": 1155, "highest_NQR_line_MHz": 333}}}, "ground_state": {"method": "r²SCAN+rVV10", "program": "dft", "energy_above_hull_meV_per_atom": 0, "magnetic_order": "none"}, "notes_on_the_results": {"notes": ["By Löwdin's projections, I's p orbital along the axis of Vzz holds 1.28 electrons, and the two across it 1.86 each on average. These counts move charge from anions to cations, so they compare only between sites with like neighbours, and to about 0.03 electron. In our tests such counts followed large changes of a gradient, but not always those of about 10%."]}, "run_times": {"this_property": ["r²SCAN+rVV10 single point with electric field gradients (8 atoms, 162 k-points): 17 s on 4 vCPUs (Intel Xeon).", "r²SCAN+rVV10 single point (8 atoms, 162 k-points): 23 s on 4 vCPUs (Intel Xeon).", "Together these used 2.7 vCPU-minutes."]}}